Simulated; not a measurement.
{"what": "The least recoil energy that knocks Si off a surface, as in sputtering and in the ion step of plasma atomic layer etching", "surface": "a rearranged form of amorphous SiO₂ with OH", "kick": "It's given to the Si atom, and not to the ligands that hang on it, along the outward normal.", "series": "Other records change the material, its ending, the modifier, its coverage, the kicked atoms or the angle.", "method": "Born–Oppenheimer molecular dynamics in plane-wave PAW DFT, with r²SCAN in VASP, a cutoff of 400 eV and no dipole correction. It has Γ alone, Gaussian smearing of 0.08 eV, whose free energy it follows, and the PAW files H, O and Si.", "search": "The kicked atoms are given one common velocity, and the rest start still, at 0 K. Velocity Verlet moves them on VASP's forces, with no thermostat and a time step that keeps each move under about 0.1 Å. As bonds stretch, the electrons are solved again from spin-polarised starts, and a lower state is taken. A trial near the threshold then goes back to about where that state became the lower. The energy that it still gains is added to the outward motion of the kicked atoms and their ligands. A trial ends once the leading atom has turned back, or has come clear, with whatever it carries, by 2.5 Å more than the covalent radii's sum and at least 4 Å, or by 0.8 Å less once it's over the whole slab and pulled by under 0.2 eV/Å. One that does neither in 1.6 ps or 700 steps, or that nears the slab's next image, counts as not leaving. One that is clear counts as leaving if it has energy to spare. That is its kinetic energy along the normal, less the binding that remains and the numerical drift of the total energy, of which a hot molecule, or one with atoms that weren't kicked, is charged only its rise's share. The binding comes from the slab and the fragment calculated apart, each neutral and as it stands. Kicks are tried until one that takes it off and one that doesn't lie within 6%. That assumes that a stronger kick never does less, which can fail where the atom runs into others or can take them with it. Where that seemed likely, a weaker kick was tried too.", "limits": "This is one site and one direction, and counts only the first flight. What leaves is taken to be neutral, and the electrons stay in their lowest state that was found. Their total spin is free to change, which a real flight may be too quick for, and would then cost more. There are no vibrations, which would spread the threshold, and no spin–orbit coupling, which would lower it for a heavy open-shell atom. It isn't the ion energy at which sputtering begins, since an ion passes on only part of its energy, and that has to be turned outwards.", "check_against_measurements": "Three thresholds in r²SCAN were checked against electron-beam damage. A threshold's largest part is the energy to free an atom, which was checked by 24 elements' cohesive energies, without zero-point or spin–orbit terms. In r²SCAN those are a mean of 0.36 eV (6%) off, and the differences between elements 0.51 eV (25%), of which 94% have the right sign. The three thresholds meet the marks that were set beforehand, and those differences miss theirs, of 20%. Neither check has a surface of this sort, so it's unchecked.", "slab": "H₁₂O₆₀Si₂₉, over 145 Å². The slab was cut from a glass that the learned potential PET-MAD-S 1.6 quenched from the melt, and that r²SCAN+rVV10 relaxed to zero stress. Its lower part is held, and the cut bonds there are capped with H or OH. That potential chose which silanols to condense, and annealed the top, and r²SCAN+rVV10 then chose among several forms. This is one patch of 1.5 nm² of one glass, whose sites differ from each other and from other patches'. It has strained small rings, and hollows about 5 Å deep. All that, and any count in its name, describes the surface as it was first made. A further search with nothing added, on learned potentials and then in DFT, found a rearranged form, which is the start here. Its energy against the first, in eV a cell, is -1.62 in r²SCAN+rVV10, -2.00 in RPBE and -1.62 in rev-vdW-DF2. Back bonds broken: 3 Si–O. New ones: 2 Si–O. A real surface needn't have this form. Its lattice is r²SCAN+rVV10's, from our DFT code. Its free atoms were relaxed in r²SCAN in VASP, to a largest force of 0.03 eV/Å.", "threshold_in_r²SCAN": {"eV": 29.3, "between_eV": [28.72, 29.8], "found": "as the middle of those two kicks, to within 1.8%", "the_Si_leaves_just_above_it_as": "Si(OH)"}, "the_kicked_atoms": {"about": "In r²SCAN, before the kick. Bonds are judged by distance, up to 1.25 times the covalent radii's sum, but none is counted between a compound's cations, and only one for an H on a non-metal. Bader's charges scatter by about 0.1 e between like atoms.", "kicked_mass_Da": 28.1, "depth_of_the_Si_under_the_highest_atom_Å": 2.57, "bonds_to_the_rest_Å": {"Si–O": [1.62, 1.62, 1.62, 1.64]}, "in_the_way": "Going straight, a kicked Si would pass 1.42 Å from O 92. They're 1.64 Å apart at rest, and their covalent radii sum to 1.77. That atom is carried off too.", "Bader_charges_e": {"the_kicked_Si": 3.23, "mean_of_the_atoms_that_hold_it": {"O": -1.57}}, "the_slab's_gap_on_these_k_points_eV": 6.51}, "frozen_removal_energy": {"about": "The energy to take the kicked atoms far away with every atom frozen, theirs and the slab's, as single points on the r²SCAN structure. The slab and the free atoms are each neutral, and each the lowest that a few starting spins led to. The other methods start from r²SCAN's electronic states, and only rVV10 has long-range dispersion. Nothing relaxes, so it's more than a desorption energy.", "eV": {"r²SCAN": 21.07, "r²SCAN+rVV10": 21.2, "PBEsol": 21.32, "RPBE": 19.51, "HSE06": 21.03}, "the_methods": "agree that it costs energy", "spread_eV": 1.81, "spread_%_of_r²SCAN's": 8.6, "moments_in_r²SCAN_μB": {"free Si": 2, "the slab that is left": 4.0}}, "trials_in_r²SCAN": [{"kick_eV": 27.68, "outcome": "the Si turned back", "others_that_flew_clear_and_were_taken_out": ["OH, with 1.81 eV along the normal"], "after_fs": 176, "steps_calculated": 184, "highest_rise_of_its_centre_with_any_ligands_still_near_it_Å": 5.44, "gained_by_changes_of_spin_state_eV": 0.09, "drift_of_the_total_energy_%_of_the_kick": 0.6}, {"kick_eV": 28.72, "outcome": "the Si turned back", "others_that_flew_clear_and_were_taken_out": ["OH, with 1.55 eV along the normal"], "after_fs": 174, "steps_calculated": 175, "highest_rise_of_its_centre_with_any_ligands_still_near_it_Å": 6.22, "gained_by_changes_of_spin_state_eV": 0.09, "drift_of_the_total_energy_%_of_the_kick": 0.1}, {"kick_eV": 29.8, "outcome": "Si(OH) leaves", "after_fs": 100, "steps_calculated": 104, "highest_rise_of_its_centre_with_any_ligands_still_near_it_Å": 5.45, "kinetic_energy_along_the_normal_eV": 3.73, "binding_that_remains_eV": 0.08, "spare_eV": 3.68, "gained_by_changes_of_spin_state_eV": 0.09, "drift_of_the_total_energy_%_of_the_kick": -0.2}], "the_slowest_flight_that_left": {"about": "In r²SCAN, after the kick of 29.8 eV. The rise, the kinetic energy and the pull are along the normal, for the centre of mass of the kicked atoms with any ligands that hung on them, less any that have broken away. Their moment is that within the PAW spheres, which hold only part of it.", "columns": ["fs", "rise_Å", "kinetic_energy_eV", "the_cell's_potential_energy_eV", "pull_back_eV_per_Å", "moment_μB"], "rows": [[5.92, 0.51, 15.8, 6.05, 6.32, 0.0], [12.6, 1.04, 13.61, 9.16, 5.9, 0.39], [19.4, 1.53, 10.97, 14.49, 4.26, 0.26], [27.54, 2.06, 8.73, 18.11, 3.83, 0.3], [35.98, 2.55, 7.17, 19.78, 2.63, 0.32], [45.77, 3.07, 6.06, 20.94, 1.93, 0.31], [54.65, 3.5, 5.27, 21.46, 1.66, 0.3], [66.2, 4.03, 4.52, 22.06, 1.11, 0.36], [78.05, 4.54, 4.11, 22.5, 0.68, 0.27], [89.71, 5.02, 3.84, 22.27, 0.4, 0.13]], "hardest_pull_eV_per_Å": 6.6, "at_a_rise_of_Å": 0.34, "as_Si(OH)_comes_clear": {"angle_from_the_normal_deg": 16, "kinetic_energy_of_its_sideways_motion_eV": 0.3, "kinetic_energy_of_its_rotation_and_vibration_eV": 1.14, "kinetic_energy_of_the_slab_eV": 2.85, "largest_move_of_an_atom_of_the_slab_Å": 1.96}}, "least_energy_of_a_particle_that_could_give_the_kick": {"about": "By the kinematics of one elastic head-on collision, from the r²SCAN threshold. They hold only for one direct hit from behind the atom, as by an electron that has crossed a thin foil, and aren't thresholds for a plasma's ions.", "an_ion_eV": {"He": 67.0, "Ne": 30.1, "Ar": 30.2, "Kr": 38.9, "Xe": 50.4}, "an_electron_keV": 291.0}, "tests_of_the_method": {"The frozen removal energy in r²SCAN on a shifted 2×2 mesh": {"eV": 21.07, "difference_eV": 0.0, "difference_%": 0.0}}, "structure": {"about": "In Å, with atoms counted from 0.", "cell": [[12.048, 0.0, 0.0], [-0.184, 12.041, 0.0], [0.0, 0.0, 25.2]], "symbols": ["O", "Si", "Si", "Si", "O", "Si", "O", "O", "O", "O", "O", "O", "O", "O", "O", "O", "Si", "Si", "Si", "Si", "Si", "O", "O", "O", "O", "O", "H", "H", "O", "O", "H", "H", "H", "H", "Si", "Si", "O", "O", "O", "O", "O", "Si", "O", "O", "O", "O", "Si", "Si", "O", "Si", "Si", "O", "O", "O", "Si", "O", "O", "Si", "O", "O", "Si", "O", "Si", "Si", "Si", "O", "Si", "O", "O", "O", "O", "O", "H", "O", "O", "H", "O", "H", "O", "O", "Si", "O", "O", "Si", "Si", "O", "O", "Si", "O", "Si", "Si", "O", "O", "O", "O", "H", "H", "O", "O", "H", "O"], "positions": [[8.161, 3.645, 3.092], [6.606, 3.958, 3.436], [6.571, 8.685, 3.449], [0.771, 0.764, 3.654], [7.192, 10.182, 3.744], [9.444, 3.98, 4.027], [5.076, 8.57, 4.086], [7.549, 7.546, 4.092], [5.941, 2.668, 4.148], [2.237, 0.405, 4.21], [6.488, 5.182, 4.481], [9.145, 0.083, 4.704], [11.695, 0.874, 4.784], [9.067, 5.368, 4.81], [3.884, 10.753, 4.875], [9.703, 2.679, 4.951], [7.654, 6.183, 4.968], [7.948, 10.878, 5.0], [10.2, 1.178, 5.301], [4.285, 9.267, 5.312], [3.326, 0.06, 5.346], [8.806, 9.659, 5.647], [2.968, 8.441, 5.835], [6.863, 11.426, 6.101], [5.329, 9.28, 6.562], [2.308, 11.819, 6.685], [5.891, 4.253, 2.189], [6.495, 8.504, 2.0], [0.771, 2.226, 2.933], [0.269, 11.59, 2.618], [10.634, 4.226, 3.212], [2.94, 4.14, 3.884], [1.397, 2.37, 2.221], [11.44, 11.547, 2.236], [2.838, 4.259, 5.332], [5.25, 2.552, 5.595], [4.427, 1.181, 5.623], [2.692, 5.837, 5.59], [4.24, 3.75, 5.96], [1.638, 3.428, 6.064], [7.47, 6.446, 6.534], [2.988, 7.021, 6.621], [6.451, 2.625, 6.633], [10.242, 1.146, 6.939], [4.473, 6.906, 7.281], [11.49, 3.356, 7.556], [1.057, 3.207, 7.571], [7.003, 11.562, 7.72], [8.807, 3.273, 7.67], [10.196, 2.462, 7.91], [7.376, 2.547, 7.915], [1.879, 6.963, 7.781], [7.714, 0.981, 8.177], [8.122, 10.458, 8.106], [2.08, 0.229, 8.182], [1.452, 1.738, 8.133], [0.835, 11.173, 8.734], [11.448, 10.44, 9.0], [5.598, 11.388, 8.502], [3.216, 12.342, 9.127], [1.429, 5.95, 8.959], [11.942, 6.347, 9.292], [4.663, 11.926, 9.729], [9.528, 2.719, 10.865], [2.034, 7.299, 11.504], [5.57, 1.111, 10.502], [11.432, 7.494, 10.338], [2.315, 6.232, 10.295], [2.743, 8.721, 11.174], [11.536, 8.975, 9.698], [1.616, 4.403, 8.521], [10.465, 2.359, 12.127], [10.645, 1.436, 12.332], [4.46, 10.721, 10.797], [2.714, 6.796, 12.887], [2.558, 5.898, 13.195], [10.57, 11.346, 10.011], [10.368, 12.261, 9.755], [8.039, 2.091, 11.045], [10.207, 2.069, 9.5], [9.229, 9.617, 7.243], [10.699, 10.211, 7.556], [9.182, 8.077, 7.729], [5.215, 8.247, 7.844], [7.938, 7.067, 7.936], [6.652, 7.896, 8.474], [4.304, 8.837, 9.035], [4.212, 9.132, 10.622], [9.959, 7.009, 10.807], [8.878, 5.816, 10.528], [6.489, 2.438, 10.647], [7.601, 5.96, 11.534], [5.32, 8.238, 11.435], [5.816, 3.429, 11.723], [8.368, 5.946, 8.995], [6.276, 4.275, 11.849], [7.025, 6.732, 11.407], [6.597, 3.164, 9.185], [9.49, 4.337, 10.756], [4.995, 7.885, 12.274], [0.423, 7.482, 11.601]], "held_atoms": [0, 1, 2, 3, 4, 5, 6, 7, 8, 9, 10, 11, 12, 13, 14, 15, 16, 17, 18, 19, 20, 21, 22, 23, 24, 25, 26, 27, 28, 29, 30, 31, 32, 33], "kicked_atoms": [87], "direction_of_the_kick": [0, 0, 1], "moves_of_over_0.2_Å_by_the_end_of_the_trial_at_29.8_eV": {"O 39": [0.07, 0.13, 0.2], "O 44": [-0.06, 0.02, 0.19], "O 45": [0.14, -0.11, 0.15], "Si 46": [0.18, 0.1, 0.24], "O 52": [-0.24, -0.11, 0.03], "O 55": [0.29, 0.07, 0.14], "O 58": [0.05, -0.29, 0.15], "O 59": [0.05, -0.33, 0.0], "Si 60": [0.3, 0.25, 0.27], "O 61": [0.32, 0.02, 0.5], "Si 64": [-0.05, -0.1, 0.6], "Si 66": [0.15, 0.12, 0.25], "O 67": [0.23, 0.67, 0.21], "O 68": [0.04, -0.41, 1.91], "O 70": [0.13, 0.15, 0.29], "O 73": [0.21, 0.27, 0.52], "O 74": [-0.51, -1.01, -0.01], "H 75": [0.07, -0.88, -0.73], "O 86": [-0.13, 0.32, -0.09], "Si 87": [-0.89, 0.31, 6.42], "O 92": [-0.25, -0.12, 3.89], "H 95": [-0.2, -0.12, 0.13], "H 96": [0.61, -0.07, 0.76], "H 99": [0.48, 1.12, 3.25], "O 100": [0.06, 0.45, 0.27]}}, "run_times": ["r²SCAN relaxation in VASP (101 atoms): 493 s on 32 vCPUs (AMD EPYC).", "single point in VASP (r²SCAN), 5 runs (98 to 101 atoms): 56 to 828 s each on 32 vCPUs (AMD EPYC, Intel Xeon).", "single points of a free atom or molecule in VASP, in several spin states (r²SCAN), 2 runs (1 to 3 atoms): 33 to 65 s each on 16 vCPUs (AMD EPYC, Intel Xeon).", "a leg of a r²SCAN trajectory in VASP, 22 runs (101 atoms): 1,021 to 5,167 s each on 32 vCPUs (AMD EPYC, Intel Xeon).", "single points in VASP (r²SCAN, r²SCAN+rVV10, PBEsol, RPBE), 2 runs (100 to 101 atoms): 89 to 482 s each on 32 vCPUs (AMD EPYC).", "single points of a free atom or molecule in VASP, in several spin states (r²SCAN, r²SCAN+rVV10, PBEsol, RPBE) (1 atoms): 51 s on 16 vCPUs (AMD EPYC).", "r²SCAN single point in VASP, with Bader's charges by critic2 (101 atoms): 89 s on 32 vCPUs (AMD EPYC).", "single points in VASP (r²SCAN, HSE06), 2 runs (100 to 101 atoms): 323 to 1,530 s each on 32 vCPUs (AMD EPYC).", "single points of a free atom or molecule in VASP, in several spin states (r²SCAN, HSE06) (1 atoms): 46 s on 16 vCPUs (AMD EPYC)."]}